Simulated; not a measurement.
{"material": "amorphous SiO₂/largely crystalline HfO₂ with an oxide layer of 75% Ce and 25% Gd", "family": "dipole layers between amorphous silica and largely crystalline hafnia", "design": {"dopant": "Ce", "codopant": "Gd", "share": 25}, "added_cations_1e14_per_cm2": {"Ce": 5.44, "Gd": 1.81}, "method": "Learned potentials made this structure. NEP89 quenched the two films, and PET-MAD relaxed them, and then, with every mass set to 25 u, melted the middle of the stack at 5000 K, held it at 3200 K for 4.5 ps, cooled it to 1400 K in 9 ps and then to 100 K, and relaxed it. r²SCAN in VASP at 420 eV (PAW, Γ point, dipole correction) then relaxed it for up to 12 steps, towards 0.12 eV/Å. Atoms tagged 0 stayed where the potentials put them, and those tagged 2 moved as one body. A threshold shift is the vacuum step of a blank, which is the same stack with a layer of HfO₂, less this stack's. The learned potential is poor for open 4f shells, so it melted Y in place of Gd, and only the DFT relaxation tells the two apart. There Gd is trivalent, with its 4f electrons held in the core, so their levels are left out of the gap. Our DFT code has no PAW file of Eu, Gd or Yb with 4f in the core, so VASP calculated these cells. The undoped ones are our DFT code's.", "check_against_measurements": "This method missed its check: for six elements, differences between mean shifts were 0.32 V off, where 0.25 was allowed and predicting no change gives 0.44. That supports a large change's direction, and not its size. The other quantities are unchecked. No measured shift was compared for Ce. Measured with Gd alone, in other stacks: about −0.35 V from a cap of unknown dose, though +0.11 V without the gate's silicon overlayer (Caraveo-Frescas et al., Applied Physics Letters, 2012).", "limits": "There is no silicon channel, gate metal or fixed charge, and the layer was put at the interface by hand. The potentials have no explicit long-range electrostatics. PET-MAD's energies favour large dipoles more than r²SCAN's do, so it probably exaggerates differences between layers. The slab's free faces can set its gap. The melt's height is fixed by an assumed volume for each oxide, which the added thickness mostly repeats.", "note": "This is one small glass. Its step scatters from glass to glass by 0.6 to 1.2 V, depending on the layer, so only the mean of many is a prediction. A state's shares are of its weight inside VASP's PAW spheres, and another division would give other shares.", "zero_of_the_shifts": "The blank only adds HfO₂ to HfO₂, which should shift nothing, yet its vacuum step lies 0.26 ± 0.05 V from that of the stack with no layer, for an unknown cause. So the zero of these shifts is unsure by about that much, and those from the blank were mostly more negative than the measured ones.", "threshold_shift_of_all_cells_V": {"mean": -0.508, "standard_error": 0.065, "cells": 121, "mean_from_the_stack_with_no_layer": -0.233}, "r2SCAN": {"vacuum_step_hafnia_less_silica_eV": -2.39, "slab_gap_eV": 1.102, "highest_filled_state_shares": {"O": 0.98, "Si": 0.0, "Hf": 0.0, "Ce": 0.02, "Gd": 0.0}, "lowest_empty_state_shares": {"O": 0.01, "Si": 0.0, "Hf": 0.0, "Ce": 0.99, "Gd": 0.0}, "threshold_shift_V": 0.446, "largest_force_left_eV_per_angstrom": 0.238, "dopants": {"Ce": {"effective_coordination_number": 4.65, "oxygen_bond_angstrom": 2.204, "share_of_its_oxygens_on_Si": 0.5, "share_of_its_oxygens_on_Hf": 0.42}, "Gd": {"effective_coordination_number": 4.84, "oxygen_bond_angstrom": 2.277, "share_of_its_oxygens_on_Si": 0.73, "share_of_its_oxygens_on_Hf": 0.36}}, "Si_O_Si_bridges": 40, "oxygens_on_one_Si": 17, "O_O_bonds": 0}, "structure_from_the_learned_potentials": {"cell_angstrom": [10.5, 10.5, 30.0], "elements": "O O O O O Si Si O Si Si Si Si O O O O O O Si O O O Si O Si Si O Si Si O O O O O O Si O O O O Si O O O O Si Si Si O O O Si Si Si O O O O O O O Si O O O Si O O Si Si O O Hf Hf O Hf Hf O Hf O O O O O Hf O O O O Hf O O Hf Hf Hf Hf Hf O Hf O O Hf Hf O O O O O O O O Hf O O Hf O Hf O O O O O Hf O O Hf O O O O O Hf O O O O Hf O Hf O O O Hf O O O O O O O Ce Gd Ce O O O O O O O Ce O Gd Ce Ce O Ce", "tags": "11100010101011010011110001001100010111001110101101010011110111000111000021212112221112111112212111112221211122222222222121111112212221112112122211111111111111111111111", "positions_angstrom": [[5.594, 0.704, 11.765], [0.984, 7.79, 9.61], [8.147, 7.716, 12.258], [3.056, 2.138, 5.533], [9.836, 2.84, 7.826], [6.588, 8.017, 8.782], [7.689, 8.846, 17.185], [6.633, 6.939, 7.578], [2.547, 8.2, 9.508], [5.746, 5.693, 7.09], [5.58, 5.503, 12.79], [9.728, 3.36, 6.271], [7.569, 0.788, 10.076], [0.704, 4.952, 11.072], [7.892, 8.933, 8.628], [5.628, 5.255, 17.156], [4.562, 0.267, 6.7], [6.863, 2.815, 7.766], [7.683, 6.629, 11.118], [10.005, 2.818, 11.948], [0.224, 6.693, 18.768], [6.546, 7.338, 10.213], [1.737, 2.535, 6.367], [1.404, 1.349, 7.443], [3.181, 6.99, 6.946], [0.155, 6.392, 10.158], [0.522, 5.616, 8.775], [4.098, 9.515, 7.567], [6.61, 1.717, 11.024], [9.409, 1.719, 16.973], [2.936, 9.624, 8.718], [5.341, 8.984, 8.456], [10.031, 4.957, 6.396], [5.729, 2.722, 10.073], [1.696, 6.51, 6.545], [0.787, 3.208, 11.065], [3.07, 8.296, 11.036], [0.114, 7.33, 11.774], [3.284, 7.019, 8.58], [5.412, 4.876, 8.452], [5.438, 3.831, 16.323], [0.661, 2.152, 9.815], [6.935, 5.402, 11.858], [1.871, 3.975, 7.135], [4.718, 6.66, 12.091], [6.883, 3.196, 6.171], [9.534, 8.584, 12.034], [8.794, 3.078, 12.966], [3.531, 8.483, 6.444], [9.002, 2.197, 14.298], [0.426, 2.668, 5.411], [3.707, 7.854, 12.461], [5.512, 3.273, 8.566], [0.095, 1.511, 8.398], [9.395, 9.527, 10.71], [8.971, 4.65, 13.476], [8.982, 6.292, 10.191], [4.484, 9.127, 13.091], [6.562, 4.777, 6.042], [4.064, 4.102, 15.566], [7.468, 2.57, 12.128], [8.554, 10.152, 9.464], [9.449, 0.382, 8.3], [4.343, 6.039, 6.366], [8.344, 2.953, 5.563], [5.328, 0.024, 13.24], [4.775, 4.119, 12.895], [4.352, 1.085, 14.009], [0.892, 5.282, 7.236], [4.426, 1.811, 6.324], [4.299, 2.592, 7.747], [5.72, 2.302, 5.476], [7.444, 1.72, 24.159], [0.501, 2.738, 20.476], [2.191, 0.577, 24.578], [0.325, 8.06, 20.462], [3.943, 1.727, 24.159], [3.967, 6.648, 18.705], [9.458, 0.402, 18.6], [2.188, 5.83, 24.586], [0.44, 2.98, 22.58], [9.191, 8.27, 24.528], [7.888, 9.113, 18.807], [9.865, 9.413, 13.344], [3.942, 2.732, 20.465], [5.696, 0.576, 24.582], [2.297, 8.052, 16.405], [0.495, 9.397, 18.803], [2.153, 4.132, 20.921], [7.477, 2.582, 20.51], [9.192, 4.08, 20.9], [0.438, 5.506, 22.772], [3.938, 6.98, 24.156], [2.201, 0.16, 19.351], [9.191, 9.638, 23.05], [5.635, 5.396, 19.269], [7.474, 7.968, 20.495], [7.429, 6.439, 19.056], [9.154, 5.343, 19.251], [1.974, 2.042, 15.767], [9.188, 5.828, 24.589], [0.44, 1.723, 24.159], [5.692, 9.641, 23.054], [5.703, 1.607, 20.513], [5.69, 5.832, 24.586], [7.559, 1.324, 18.659], [5.742, 9.338, 20.747], [2.143, 6.91, 20.528], [7.443, 0.255, 22.761], [5.69, 3.019, 24.534], [9.192, 3.015, 24.542], [2.19, 9.644, 23.05], [2.188, 8.271, 24.522], [0.44, 8.232, 22.569], [7.441, 6.977, 24.158], [0.44, 0.258, 22.764], [9.19, 4.387, 23.067], [7.45, 2.978, 22.58], [5.687, 8.273, 24.528], [3.742, 9.355, 18.873], [3.942, 8.232, 22.57], [5.603, 6.848, 20.696], [2.202, 5.393, 19.18], [2.143, 9.387, 20.934], [9.294, 1.553, 20.394], [7.833, 2.912, 17.183], [0.738, 1.469, 18.721], [7.446, 8.227, 22.572], [3.94, 5.505, 22.773], [2.191, 1.578, 20.829], [3.944, 0.258, 22.766], [5.691, 4.393, 23.064], [2.193, 3.018, 24.534], [0.47, 4.108, 18.959], [7.976, 7.391, 16.586], [5.735, 4.101, 20.91], [0.439, 6.979, 24.156], [7.482, 3.902, 18.961], [3.937, 8.019, 20.392], [9.19, 0.572, 24.58], [9.211, 9.32, 20.943], [7.443, 5.504, 22.772], [2.188, 4.391, 23.063], [3.943, 2.98, 22.577], [9.062, 4.572, 17.014], [2.659, 7.153, 13.525], [6.009, 6.068, 14.289], [1.972, 5.407, 17.119], [6.276, 9.546, 16.9], [9.222, 6.78, 20.752], [7.991, 5.762, 15.136], [8.687, 0.139, 14.62], [0.792, 3.286, 16.539], [3.72, 1.417, 18.838], [2.137, 2.94, 11.9], [10.169, 6.68, 15.01], [5.734, 2.508, 17.223], [6.895, 3.745, 15.514], [1.446, 4.266, 14.474], [9.048, 9.685, 16.704], [0.435, 7.729, 16.762], [3.88, 4.16, 19.063], [3.744, 6.346, 16.294], [3.259, 2.843, 13.748], [5.555, 0.226, 18.68], [6.738, 10.318, 13.976], [0.84, 5.854, 13.353]]}, "structure_after_r2SCAN": {"cell_angstrom": [10.5, 10.5, 30.0], "elements": "O O O O O Si Si O Si Si Si Si O O O O O O Si O O O Si O Si Si O Si Si O O O O O O Si O O O O Si O O O O Si Si Si O O O Si Si Si O O O O O O O Si O O O Si O O Si Si O O Hf Hf O Hf Hf O Hf O O O O O Hf O O O O Hf O O Hf Hf Hf Hf Hf O Hf O O Hf Hf O O O O O O O O Hf O O Hf O Hf O O O O O Hf O O Hf O O O O O Hf O O O O Hf O Hf O O O Hf O O O O O O O Ce Gd Ce O O O O O O O Ce O Gd Ce Ce O Ce", "tags": "11100010101011010011110001001100010111001110101101010011110111000111000021212112221112111112212111112221211122222222222121111112212221112112122211111111111111111111111", "positions_angstrom": [[5.549, 0.692, 11.747], [0.962, 7.801, 9.585], [8.192, 7.678, 12.29], [3.056, 2.138, 5.533], [9.836, 2.84, 7.826], [6.588, 8.017, 8.782], [7.605, 8.607, 16.966], [6.633, 6.939, 7.578], [2.532, 8.2, 9.49], [5.746, 5.693, 7.09], [5.468, 5.358, 12.703], [9.728, 3.36, 6.271], [7.556, 0.755, 10.077], [0.668, 4.916, 11.04], [7.892, 8.933, 8.628], [5.569, 4.962, 16.957], [4.562, 0.267, 6.7], [6.863, 2.815, 7.766], [7.672, 6.621, 11.137], [10.063, 2.713, 11.912], [0.121, 6.408, 18.527], [6.552, 7.358, 10.237], [1.737, 2.535, 6.367], [1.404, 1.349, 7.443], [3.181, 6.99, 6.946], [0.135, 6.396, 10.131], [0.522, 5.616, 8.775], [4.098, 9.515, 7.567], [6.594, 1.685, 11.005], [9.332, 1.431, 16.791], [2.936, 9.624, 8.718], [5.341, 8.984, 8.456], [10.031, 4.957, 6.396], [5.739, 2.72, 10.077], [1.696, 6.51, 6.545], [0.801, 3.192, 11.003], [3.035, 8.276, 11.033], [0.139, 7.296, 11.733], [3.284, 7.019, 8.58], [5.412, 4.876, 8.452], [5.371, 3.546, 16.121], [0.679, 2.124, 9.79], [6.925, 5.404, 11.918], [1.871, 3.975, 7.135], [4.587, 6.452, 11.92], [6.883, 3.196, 6.171], [9.571, 8.557, 12.02], [8.841, 2.996, 12.9], [3.531, 8.483, 6.444], [9.116, 2.219, 14.298], [0.426, 2.668, 5.411], [3.74, 7.747, 12.39], [5.512, 3.273, 8.566], [0.095, 1.511, 8.398], [9.389, 9.508, 10.716], [9.004, 4.582, 13.326], [8.961, 6.269, 10.203], [4.664, 8.938, 12.985], [6.562, 4.777, 6.042], [3.964, 3.777, 15.417], [7.498, 2.489, 12.124], [8.557, 10.145, 9.454], [9.449, 0.382, 8.3], [4.343, 6.039, 6.366], [8.344, 2.953, 5.563], [5.395, -0.104, 13.184], [4.777, 3.918, 12.784], [4.361, 0.843, 14.02], [0.892, 5.282, 7.236], [4.426, 1.811, 6.324], [4.299, 2.592, 7.747], [5.72, 2.302, 5.476], [7.378, 1.38, 23.902], [0.439, 2.442, 20.233], [2.125, 0.237, 24.322], [0.255, 7.74, 20.227], [3.878, 1.387, 23.902], [3.913, 6.35, 18.496], [9.374, 0.108, 18.477], [2.122, 5.49, 24.33], [0.375, 2.64, 22.323], [9.125, 7.93, 24.271], [7.73, 8.823, 18.593], [10.005, 9.349, 13.329], [3.864, 2.422, 20.22], [5.63, 0.236, 24.325], [2.223, 7.819, 16.256], [0.436, 9.087, 18.59], [2.083, 3.816, 20.666], [7.389, 2.284, 20.265], [9.133, 3.781, 20.663], [0.373, 5.165, 22.515], [3.873, 6.64, 23.9], [2.139, -0.135, 19.15], [9.126, 9.298, 22.793], [5.565, 5.1, 19.045], [7.379, 7.647, 20.256], [7.359, 6.13, 18.843], [9.087, 5.049, 19.037], [1.674, 1.783, 15.376], [9.123, 5.488, 24.332], [0.375, 1.383, 23.903], [5.627, 9.301, 22.797], [5.619, 1.309, 20.262], [5.625, 5.492, 24.329], [7.493, 1.044, 18.451], [5.671, 9.023, 20.517], [2.064, 6.604, 20.26], [7.378, -0.085, 22.504], [5.625, 2.678, 24.277], [9.126, 2.675, 24.285], [2.124, 9.304, 22.793], [2.122, 7.931, 24.266], [0.374, 7.891, 22.313], [7.376, 6.637, 23.902], [0.374, -0.082, 22.507], [9.125, 4.047, 22.81], [7.385, 2.638, 22.324], [5.622, 7.933, 24.272], [3.689, 9.066, 18.661], [3.876, 7.892, 22.313], [5.532, 6.538, 20.469], [2.152, 5.086, 18.929], [2.081, 9.065, 20.698], [9.211, 1.277, 20.198], [7.771, 2.639, 16.955], [0.639, 1.132, 18.566], [7.38, 7.887, 22.315], [3.874, 5.164, 22.516], [2.13, 1.272, 20.612], [3.879, -0.082, 22.509], [5.625, 4.052, 22.807], [2.127, 2.678, 24.277], [0.398, 3.814, 18.711], [7.845, 7.14, 16.381], [5.682, 3.786, 20.66], [0.374, 6.639, 23.899], [7.443, 3.61, 18.725], [3.87, 7.706, 20.149], [9.124, 0.232, 24.323], [9.153, 9.028, 20.67], [7.377, 5.164, 22.516], [2.122, 4.051, 22.806], [3.877, 2.64, 22.32], [8.984, 4.311, 16.773], [2.725, 7.076, 13.518], [5.755, 5.923, 14.248], [1.919, 5.136, 16.896], [6.238, 9.366, 16.616], [9.151, 6.483, 20.517], [7.876, 5.562, 14.93], [8.787, 0.089, 14.582], [0.642, 3.175, 16.192], [3.63, 1.128, 18.608], [2.189, 2.937, 11.763], [10.113, 6.425, 14.914], [5.699, 2.224, 17.011], [6.817, 3.513, 15.286], [1.522, 4.174, 14.296], [9.017, 9.392, 16.562], [0.353, 7.546, 16.621], [3.819, 3.863, 18.834], [3.708, 6.111, 15.99], [3.233, 2.582, 13.598], [5.481, -0.066, 18.448], [6.849, 10.267, 13.852], [0.878, 5.791, 13.239]]}, "run_times": ["melt and quench of 2 cells with the learned potential PET-MAD, 64 runs (167 atoms): 2,707 to 6,148 s each on 4 vCPUs (AMD EPYC, Intel Xeon).", "r²SCAN relaxation in VASP, 127 runs (167 atoms): 1,610 to 22,745 s each on 16 vCPUs (AMD EPYC, Intel Xeon).", "HSE06 single point in VASP, 4 runs (167 atoms): 1,684 to 2,945 s each on 16 vCPUs (AMD EPYC, Intel Xeon).", "r²SCAN relaxation in VASP, with no result as it passed its time limit: 24,004 s on 16 vCPUs (Intel Xeon)."]}